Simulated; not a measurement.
{"formula": "BaPdTeO6", "space_group": "P312", "property": "point defect", "of": {"defect": "F on O's site"}, "method": {"name": "HSE06 supercell at one k-point, with the atoms held where r²SCAN left them after a search in PBEsol, and corrected for its size", "program": "VASP 6.6.1, with our DFT code for the band gap and the permittivities, and pydefect 0.10.1 for the correction"}, "notes": ["Charges from +1 to −1 were calculated, in a supercell of 72 atoms whose images lie 10.4 Å apart. There, at one mean-value k-point, away from Γ, VASP relaxed eleven defect structures with PBEsol, and then, with r²SCAN, the best at each charge that the defect held. A relaxation stops, often at its first step in the second functional, once it is predicted to gain under 4 meV more in the first or 8 meV in the second, and that gain is counted. One that runs out of steps may have up to 50 meV left. The size correction (after Kumagai and Oba) uses a static permittivity of 7.7 to 11.4 by axis.", "Only the nearest neighbours are listed, so longer bonds may be left out.", "The remaining notes are on the crystal's structure and ground state.", "In our tests on compounds of Rh, Ir, Pd, Pt or Au with oxygen or a halogen, the gap in r²SCAN was typically 30 to 50% narrower than HSE06's, which may itself be too wide."], "caution": "Some of these results are doubtful; see the notes after them.", "values": {"host_band_gap_eV": 3.32, "stable_charges": [1, 0, -1], "transition_levels": [{"charges": "+1/0", "above_valence_band_eV": 1.58, "below_conduction_band_eV": 1.74}, {"charges": "0/-1", "above_valence_band_eV": 2.83, "below_conduction_band_eV": 0.48}]}, "structure": {"cell": {"a": 5.22, "c": 5.841}, "sites": [["Ba", "1a", 0, 0, 0], ["Pd", "1d", "1/3", "2/3", 0.5], ["Te", "1f", "2/3", "1/3", 0.5], ["O", "6l", 0.3798, 0.0095, 0.6873]], "relaxed_in": "r²SCAN", "starting_structure": "a calculated one from the Alexandria database"}, "ground_state": {"method": "r²SCAN", "program": "our DFT code", "energy_above_hull_meV_per_atom": 0, "magnetic_order": "none"}, "notes_on_the_results": {"notes": ["VASP then ran HSE06 on three of the defect's structures and on the perfect cell, with the atoms held. Those are the states that were stable in r²SCAN or might become so, and the hybrid hasn't tested any other charge. The valence-band top is the perfect cell's highest level, moved by r²SCAN's step from its k-point to the true top, and the gap of 3.3 eV is HSE06's by our DFT code. These values leave out spin–orbit coupling, which narrows the ground state's gap by 0.05 eV.", "As the Fermi level rises through the gap, the defect's charge goes from +1 to 0, then −1. (+1/0) lies 1.58 eV above the valence-band top and 1.74 eV below the conduction-band bottom. (0/−1) lies 2.83 eV above the valence-band top and 0.48 eV below the conduction-band bottom.", "Counting from the valence-band top, the study from r²SCAN's energies, in the same gap, has (+1/0) at 1.82 eV; (0/−1) at 2.95 eV.", "At a charge of +1, it has 1 Pd at 2.11 Å, 1 Te at 2.11 Å, 1 O at 2.56 Å and 1 Ba at 2.74 Å, where O had 1 Te at 1.94 Å, 1 Pd at 2.01 Å, 1 O at 2.55 Å and 1 Ba at 2.68 Å. At a charge of 0, with one unpaired electron and 65% of the atoms' spin on one Pd, it has 1 Te at 2.01 Å, 1 Pd at 2.47 Å and 1 Ba at 2.68 Å, where O had 1 Te at 1.94 Å, 1 Pd at 2.01 Å and 1 Ba at 2.68 Å, and lies 0.4 Å off the site. At a charge of −1, it has 1 Te at 2.00 Å and 1 Ba at 2.64 Å, where O had 1 Te at 1.94 Å, 1 Pd at 2.01 Å and 1 Ba at 2.68 Å (of which 1 Pd is now 2.67 Å away), and lies 0.7 Å off the site, and one O atom has moved 0.8 Å away from the defect's site.", "In the study in r²SCAN, the last electron at a charge of −1 is bound hardly more deeply, if at all, than one that traps itself in the perfect crystal, which gains 0.69 eV with its self-interaction avoided. So it may belong or pass to the host, and that charge may not be stable. In such a compound of Pd, HSE06's gap may be too wide as well as too narrow, and the levels' depths err with it."], "on_the_method": {"known_error": "Twenty donors' levels were 0.13 eV from measured ones on average, but the eight deeper than 0.1 eV were 0.3 off and the worst 1.2."}}, "run_times": {"this_property": ["Our DFT code, r²SCAN single point (9 atoms, 81 k-points): 12 s on 4 vCPUs (Intel Xeon).", "Our DFT code, HSE06 single point with band energies (9 atoms, 81 k-points, bands at 1 k-point): 19 s on 16 vCPUs (AMD EPYC).", "Our DFT code, r²SCAN single point with band energies (9 atoms, 180 k-points, bands at 4 k-points): 16 s on 4 vCPUs (Intel Xeon).", "Our DFT code, r²SCAN DFPT Γ-point phonons, permittivity and Born charges with their ground state (9 atoms, 5×5×5 k-mesh, further k-points of its own for the field's response): 25 s on 16 vCPUs (AMD EPYC).", "pydefect, finite-size charge corrections, 12 runs: 2 to 3 s each on 4 vCPUs, summing to 25 s.", "Its runs, timed or not, include those on the perfect crystal, and the semilocal search for the defect's structures."]}}